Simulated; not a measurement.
{"formula": "AuGaS2", "space_group": "R-3m", "property": "elastic stiffness", "method": {"name": "r²SCAN, from the stresses under strains of about 1% with the atoms relaxed, at 0 K", "program": "dft", "known_error": "In our tests of r²SCAN on semiconductors and insulators without moments, the bulk modulus was typically 6% from the measured one (167 crystals), and the shear modulus 4%, mostly too high (57)."}, "notes": ["The constants are the independent ones, in Voigt's notation, with x along a and y in the plane of a and b.", "The first three moduli are a polycrystal's, as Hill's means of Reuss's and Voigt's bounds, and they give the sound speeds and the Debye temperature. The hydrostatic bulk modulus is a single crystal's, in the limit of zero pressure. The minimum conductivity is Cahill's estimate of what vibrations alone would carry in the same solid fully disordered, at high temperature, and isn't the crystal's.", "An elastically stable crystal can still have unstable vibrations.", "The values leave out spin–orbit coupling."], "caution": "Some of these results are doubtful; see the notes after them.", "structure": {"cell": {"a": 3.605, "c": 21.499}, "sites": [["Au", "3a", 0, 0, 0], ["Ga", "3b", 0, 0, 0.5], ["S", "6c", 0, 0, 0.1065]], "relaxed_in": "r²SCAN", "starting_structure": "a calculated one from the Alexandria database"}, "values": {"bulk_modulus_GPa": 82.1, "shear_modulus_GPa": 24.9, "young_modulus_GPa": 67.8, "poisson_ratio": 0.36, "elastically_stable": true, "elastic_constants_GPa": {"C11": 108, "C12": 40.6, "C13": 51.1, "C33": 326, "C44": 9.3, "C14": 9.3}, "density_g_per_cm3": 6.81, "hydrostatic_bulk_modulus_GPa": 72.4, "bulk_modulus_bounds_GPa": [72.4, 91.9], "shear_modulus_bounds_GPa": [12.7, 37.0], "universal_anisotropy_index": 9.8, "bulk_over_shear_modulus": 3.3, "young_moduli_along_x_y_z_GPa": [71.0, 71.0, 291], "linear_compressibilities_along_x_y_z_per_TPa": [6.37, 6.37, 1.07], "longitudinal_sound_speed_km_per_s": 4.11, "transverse_sound_speed_km_per_s": 1.91, "mean_sound_speed_km_per_s": 2.15, "debye_temperature_K": 235, "minimum_lattice_thermal_conductivity_W_per_m_K": 0.6}, "ground_state": {"method": "r²SCAN", "program": "dft", "energy_above_hull_meV_per_atom": 55, "magnetic_order": "none"}, "notes_on_the_results": {"notes": ["The crystal is so anisotropic that its polycrystal's shear modulus, and what follows from that, is only a rough guide.", "The remaining notes are on the crystal's structure and ground state.", "Another structure of this formula, one built by analogy with a form of AgGaS₂, in space group Cc, lies 21 meV per atom below the crystal.", "At its size, the gap in r²SCAN is typically 20 to 40% too narrow, by our tests, and can be under half the real one."]}, "run_times": {"this_property": ["r²SCAN relaxation in a fixed cell for the elastic constants, 5 runs (4 atoms, 256 k-points): from 5 s (1 step) to 12 s (3 steps) on 4 vCPUs (Intel Xeon), summing to 50 s."]}}